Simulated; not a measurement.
{"title": "SiCl₄(g) → SiCl₃* + Cl*, at neighbouring atoms of two dimers in one row (bare Ge and bare Sn) on otherwise H-covered Ge(001)-2×1", "sort": "dissociative adsorption", "process": "epitaxy on Ge from the vapour, or its doping, pretreatment or contamination", "equation": "SiCl₄(g) → SiCl₃* + Cl*", "surface": "H-covered Ge(001)-2×1: rows of dimers, eight to a cell. Each dangling bond bears H, except at the reacting site. The site is neighbouring atoms of two dimers in one row (Ge and Sn), which are bare. What it costs to uncover a site isn't counted. In the equation, * marks a group on the surface.", "molecules": ["silicon tetrachloride"], "series": [{"series": "dissociative adsorption, as the reaction changes (crystal: Ge; face: (001)-2×1; cover of the other sites: H; at neighbouring atoms of two dimers in one row (bare Ge and bare Sn))", "what_changes": "the reaction", "here": "SiCl₄(g) → SiCl₃* + Cl*"}, {"series": "dissociative adsorption, as the site changes (reaction: SiCl₄(g) → SiCl₃* + Cl*; crystal: Ge; face: (001)-2×1; cover of the other sites: H; site's atoms: Ge and Sn)", "what_changes": "the site", "here": "at neighbouring atoms of two dimers in one row (bare Ge and bare Sn)"}], "method": {"slab": "The slab has 7 atomic layers, and was built at the bulk's r²SCAN+rVV10 lattice constants. Its lowest two layers are held, as is the underside's ending of H. The top's reconstruction and cover were chosen, and weren't tested against others. For this record DFT relaxed all but the 64 held atoms of the slab's 158 (SnGe₁₁₁H₄₆), in a periodic cell of 16.00 by 16.00 Å at 90° (2.56 nm²) that is 27.5 Å high.", "dft": "Plane-wave PAW DFT in our DFT code, with a cutoff of 510 eV (around which the plane waves fade out), the single k-point (0.25, 0.25), Gaussian smearing of 0.02 eV and a dipole correction. Each gas is one molecule in a box, at the same cutoff. Structures were converged on r²SCAN+rVV10's own forces, to 0.03 eV/Å unless a doubt says otherwise, by our optimiser, in which a learned potential only chooses the next point. Each energy is then a single point with a search for lower electronic states, magnetic ones included. The values in HSE06-D3(BJ), rev-vdW-DF2 and RPBE are such single points on r²SCAN+rVV10's structures, and not those methods' own minima or saddles. RPBE has no dispersion term, so can put a state that dispersion binds, as it does a large adsorbed molecule, far too high.", "search": "Paths were searched with the potential PET-MAD (PET-MAD-S 1.6, learned from r²SCAN without spin), with D3(BJ) added. From 2 choices of reacting atoms it relaxed 107 poses with the bonds half made, tried to climb from 18 of them to saddles, and drove the bonds from 10 other starts, and found 8 paths, repeats included. The choices were of these sorts: SiCl₃ goes to the Ge atom and Cl to the Sn atom; SiCl₃ goes to the Sn atom and Cl to the Ge atom. 3 of the lowest paths were then tried in DFT. The record gives one that runs downhill from the gas if there is one, and otherwise the lowest, preferring those without side reactions. Each saddle has a negative curvature in DFT, and was followed down on both sides. A lower path, or another reaction altogether, may exist. Any barrier between the gas and the path's start wasn't searched for in DFT.", "clusters": "A value “on a cluster” is the slab's in HSE06-D3(BJ), plus the named method's less HSE06-D3(BJ)'s on H14Cl4Ge8SiSn, which is cut from each structure around the reacting atoms, with H on its 12 cut bonds. A gas is its own cluster. Those runs are our DFT code's, all-electron and scalar-relativistic, with the functionals in x2c-TZVPPall with added diffuse functions, and with no counterpoise correction. Whatever the cluster leaves out, such as most of a molecule's binding by dispersion, stays the hybrid's. As a test of the cut, the change from r²SCAN+rVV10 to HSE06-D3(BJ) in the barrier differs by 0.04 eV between cluster and slab, or 8% of that value.", "zero_point_terms": "They are harmonic, from the vibrations of 14 atoms at and around the reacting bonds, with all the others held. Each is for r²SCAN+rVV10's own states, and needn't suit a method whose value is between others.", "warnings": "The optimiser's points go through the program's interface for dynamics, which can warn of a trajectory's energy whenever the search jumps to an unrelated structure. A real change of electronic state at a given structure shows against its single point, and is then listed as a doubt."}, "known_errors": ["This sort of step missed our check against measurements. Against 3 measured activation energies of hydrides' and HCl's sticking on Si(001) and Ge(001), with zero-point terms added and the lowest of our mechanisms for each, r²SCAN+rVV10 was off by 0.33 eV on average (98% of their mean size), and too low in each. On the same structures the error was 0.26 eV (77%) in HSE06-D3(BJ), 0.21 eV (62%) in rev-vdW-DF2, 0.19 eV (57%) in RPBE. An apparent activation energy of sticking is only a rough measure of the saddle's energy from the gas.", "In 94 random steps of this kind, a second search with two to four times the tries found a path more than 0.1 eV lower, or one with no barrier, in 6, where barriers averaged 1.0 eV. Six slower ones hadn't ended, and neither search can find a mechanism that wasn't among its routes.", "On our structures, mostly of non-metals, VASP's single points repeated 133 of r²SCAN+rVV10's barriers to 0.008 eV on average (1% of their mean size), and 159 reaction energies to 0.012 eV (1%). A finer k-mesh moved such values by under 0.01 eV on average (under 1%), and by 0.17 eV at most.", "Energies are electronic ones, extrapolated to no smearing, with no zero-point, thermal or entropy terms and no spin–orbit coupling. They hold for this slab and coverage, and the slab's size wasn't varied for this case."], "doubts": ["Some of these results are doubtful; see the notes after them."], "reacting_bonds": {"site_and_mechanism": "SiCl₃ goes to the Ge atom and Cl to the Sn atom", "bonds_to_form": ["Si159–Ge11", "Cl160–Sn15"], "bonds_to_break": ["Si159–Cl160"]}, "outcome": "One saddle was found on the path.", "values": [{"quantity": "barrier", "definition": "The energy of the saddle less that of the path's start.", "eV": {"r²SCAN+rVV10": 0.52, "HSE06-D3(BJ)": 0.56, "rev-vdW-DF2": 0.54, "RPBE": 0.48, "ωB97M-V on a cluster": 0.67}, "agreement": "The slab's 3 methods with dispersion span 0.04 eV, or 8% of r²SCAN+rVV10's value.", "zero_point_term_to_add_eV": {"r²SCAN+rVV10": -0.01}}, {"quantity": "saddle's energy from the gas", "definition": "The energy of the saddle less that of the reactants apart. It's negative where the saddle lies below the gas's level.", "eV": {"r²SCAN+rVV10": 0.06, "HSE06-D3(BJ)": -0.09, "rev-vdW-DF2": 0.14, "RPBE": 0.86, "ωB97M-V on a cluster": 0.06}, "agreement": "The slab's 3 methods with dispersion disagree on the sign, and span 0.23 eV. RPBE, without dispersion, has the same sign as r²SCAN+rVV10.", "zero_point_term_to_add_eV": {"r²SCAN+rVV10": 0.0}}, {"quantity": "reverse barrier", "definition": "The energy of the saddle less that of intermediate 2. In ωB97M-V on a cluster, another of the path's saddles or minima gives a larger value, which is the one given.", "eV": {"r²SCAN+rVV10": 1.86, "HSE06-D3(BJ)": 1.96, "rev-vdW-DF2": 1.56, "RPBE": 1.51, "ωB97M-V on a cluster": 2.07}, "agreement": "The slab's 3 methods with dispersion span 0.40 eV, or 22% of r²SCAN+rVV10's value.", "zero_point_term_to_add_eV": {"r²SCAN+rVV10": -0.02}}, {"quantity": "largest rise", "definition": "Each method's own largest rise from one state to a later one, between the reactants and the products, among the states that it calculated. In r²SCAN+rVV10 it's from the path's start to the saddle.", "eV": {"r²SCAN+rVV10": 0.52, "HSE06-D3(BJ)": 0.56, "rev-vdW-DF2": 0.54, "RPBE": 0.86, "ωB97M-V on a cluster": 0.67}, "agreement": "The slab's 3 methods with dispersion span 0.04 eV, or 8% of r²SCAN+rVV10's value.", "zero_point_term_to_add_eV": {"r²SCAN+rVV10": -0.01}}, {"quantity": "adsorption energy", "definition": "The energy of the path's start less that of the reactants apart. It's negative where the gas binds, before it reacts. Only places near the reacting sites were searched.", "eV": {"r²SCAN+rVV10": -0.45, "HSE06-D3(BJ)": -0.65, "rev-vdW-DF2": -0.4, "RPBE": 0.38, "ωB97M-V on a cluster": -0.61}, "agreement": "The slab's 3 methods with dispersion agree on the sign, and span 0.25 eV, or 56% of r²SCAN+rVV10's value. RPBE, without dispersion, has the opposite sign to r²SCAN+rVV10.", "zero_point_term_to_add_eV": {"r²SCAN+rVV10": 0.01}}, {"quantity": "reaction energy", "definition": "The energy of the path's end less that of the reactants apart. It's negative where the step releases energy. The product is the minimum in which this path ends, and may not be the lowest.", "eV": {"r²SCAN+rVV10": -1.8, "HSE06-D3(BJ)": -2.07, "rev-vdW-DF2": -1.43, "RPBE": -0.6, "ωB97M-V on a cluster": -2.01}, "agreement": "The slab's 3 methods with dispersion agree on the sign, and span 0.64 eV, or 36% of r²SCAN+rVV10's value. RPBE, without dispersion, has the same sign as r²SCAN+rVV10.", "zero_point_term_to_add_eV": {"r²SCAN+rVV10": 0.02}}], "rate_constants": {"about": "log₁₀ of rates in s⁻¹ over one saddle at one site, by harmonic transition-state theory. Each takes its method's energies, and r²SCAN+rVV10's quantum vibrations of the atoms that the zero-point terms cover, with those under 50 cm⁻¹ raised to that. The spread is that of the methods with dispersion. It isn't the whole error, since tunnelling, other paths, anharmonic motion and the other atoms' entropy are left out. None is given where a barrier is too low for the theory, or from a molecule that the method binds by under 3kT. They haven't been checked against measurements, and aren't rates of growth or etching.", "tables": [{"of": "From the gas over the saddle. It's for a free site and an ideal gas at 1 Torr, and holds while adsorbed molecules mostly desorb again. None is given where they would mostly fill the site.", "rates": [{"celsius": 300, "log10_per_second": {"r²SCAN+rVV10": 0.2, "HSE06-D3(BJ)": 1.5, "rev-vdW-DF2": -0.5, "RPBE": -6.8, "ωB97M-V on a cluster": 0.2}, "spread_in_decades": 2.0}, {"celsius": 400, "log10_per_second": {"r²SCAN+rVV10": 0.4, "HSE06-D3(BJ)": 1.6, "rev-vdW-DF2": -0.1, "RPBE": -5.6, "ωB97M-V on a cluster": 0.4}, "spread_in_decades": 1.7}, {"celsius": 500, "log10_per_second": {"r²SCAN+rVV10": 0.6, "HSE06-D3(BJ)": 1.6, "rev-vdW-DF2": 0.1, "RPBE": -4.6, "ωB97M-V on a cluster": 0.6}, "spread_in_decades": 1.5}]}, {"of": "From the path's start over the saddle. The molecule can desorb instead, so this doesn't rank gases by how readily they react.", "rates": [{"celsius": 300, "log10_per_second": {"r²SCAN+rVV10": 7.6, "HSE06-D3(BJ)": 7.2, "rev-vdW-DF2": 7.4, "RPBE": null, "ωB97M-V on a cluster": 6.2}, "spread_in_decades": 1.4}, {"celsius": 400, "log10_per_second": {"r²SCAN+rVV10": 8.2, "HSE06-D3(BJ)": 7.9, "rev-vdW-DF2": 8.1, "RPBE": null, "ωB97M-V on a cluster": 7.1}, "spread_in_decades": 1.1}, {"celsius": 500, "log10_per_second": {"r²SCAN+rVV10": 8.7, "HSE06-D3(BJ)": 8.5, "rev-vdW-DF2": 8.6, "RPBE": null, "ωB97M-V on a cluster": 7.7}, "spread_in_decades": 1.0}]}, {"of": "Backwards from intermediate 2 over the saddle.", "rates": [{"celsius": 300, "log10_per_second": {"r²SCAN+rVV10": -3.8, "HSE06-D3(BJ)": -4.7, "rev-vdW-DF2": -1.1, "RPBE": -0.6, "ωB97M-V on a cluster": -5.5}, "spread_in_decades": 4.4}, {"celsius": 400, "log10_per_second": {"r²SCAN+rVV10": -1.3, "HSE06-D3(BJ)": -2.1, "rev-vdW-DF2": 0.9, "RPBE": 1.3, "ωB97M-V on a cluster": -2.8}, "spread_in_decades": 3.7}, {"celsius": 500, "log10_per_second": {"r²SCAN+rVV10": 0.5, "HSE06-D3(BJ)": -0.2, "rev-vdW-DF2": 2.4, "RPBE": 2.8, "ωB97M-V on a cluster": -0.8}, "spread_in_decades": 3.2}]}]}, "notes": ["Where two minima follow each other on the path, the saddle between them wasn't located. They can differ in conformation or in bonding."], "states": {"about": "All of these are r²SCAN+rVV10's, unless a key names another method. An atom's number is its place in the cell, and a bonded neighbour is any atom within about 1.3 times the sum of the covalent radii, which at a saddle can be a mere contact. Energies count from the surface before the step, with any arriving gas far away. An imaginary wavenumber is from DFT's curvature along a direction that the optimiser's model gave, so its size is a lower limit. Stiff vibrations are the harmonic ones above 1300 cm⁻¹, of the atoms around the reacting bonds alone. Bader's charges are left out where their basins were doubtful, and on a slab with covalent bonds between like atoms, where their signs can mislead. Löwdin's are on another scale, and are too positive by the electrons that their orbitals miss, as their mean shows. A slab's gap and edges are those of the whole thin slab at its k-points, surface states and underside included, so they aren't the material's own. Those points omit Γ, so they can overstate even the slab's gap, and serve only to compare states. Where a molecule has no bound empty level, its LUMO is a state of its box. The dipole is the whole cell's, and is positive where its positive end is on top.", "in_order": [{"state": "the surface before the step", "is": "a minimum", "stiff_vibrations_per_cm": [2020, 2049], "bonded_neighbours_Å": {"Ge11": "Ge27 2.40, Ge23 2.41, Ge12 2.50", "Sn15": "Ge31 2.71, Ge27 2.72, Ge16 2.77"}, "loewdin_charges_e": {"Ge11": 0.2, "Sn15": 0.08, "mean of all atoms": 0.03}, "gap_eV": {"r²SCAN+rVV10": 0.88, "HSE06-D3(BJ)": 1.23}, "band_edges_from_the_vacuum_eV": {"r²SCAN+rVV10": {"highest_filled": -5.06, "lowest_empty": -4.17}, "HSE06-D3(BJ)": {"highest_filled": -5.19, "lowest_empty": -3.97}}, "dipole_e_Å": 0.15}, {"state": "the arriving gas", "is": "a molecule of SiCl₄", "lengths_Å": {"Si159–Cl160": 2.02}, "bonded_neighbours_Å": {"Si159": "Cl160 2.02, Cl161 2.02, Cl162 2.02, Cl163 2.02", "Cl160": "Si159 2.02"}, "loewdin_charges_e": {"Si159": 1.19, "Cl160": -0.2, "mean of all atoms": 0.08}, "homo_lumo_gap_eV": {"r²SCAN+rVV10": 7.08, "HSE06-D3(BJ)": 7.89}}, {"state": "the path's start", "is": "a minimum", "energy_eV": -0.45, "lengths_Å": {"Si159–Ge11": 4.11, "Cl160–Sn15": 3.99, "Si159–Cl160": 2.02}, "stiff_vibrations_per_cm": [2017, 2044], "bonded_neighbours_Å": {"Ge11": "Ge27 2.41, Ge23 2.42, Ge12 2.50", "Sn15": "Ge31 2.71, Ge27 2.71, Ge16 2.77", "Si159": "Cl163 2.02, Cl160 2.02, Cl161 2.02, Cl162 2.04", "Cl160": "Si159 2.02"}, "loewdin_charges_e": {"Ge11": 0.19, "Sn15": 0.07, "Si159": 1.16, "Cl160": -0.17, "mean of all atoms": 0.03}, "gap_eV": {"r²SCAN+rVV10": 1.03, "HSE06-D3(BJ)": 1.38}, "dipole_e_Å": 0.31}, {"state": "intermediate 1", "is": "a minimum", "energy_eV": -0.24, "lengths_Å": {"Si159–Ge11": 4.15, "Cl160–Sn15": 3.43, "Si159–Cl160": 2.04}}, {"state": "the saddle", "is": "a saddle", "energy_eV": 0.06, "lengths_Å": {"Si159–Ge11": 2.93, "Cl160–Sn15": 3.57, "Si159–Cl160": 2.07}, "angles_deg": {"Cl160–Si159–Ge11": 81, "Si159–Cl160–Sn15": 120}, "imaginary_wavenumber_per_cm": 71, "stiff_vibrations_per_cm": [2043, 2063], "bonded_neighbours_Å": {"Ge11": "Ge27 2.46, Ge23 2.48, Ge12 2.54, Si159 2.93", "Sn15": "Ge27 2.59, Ge31 2.60, Ge16 2.67", "Si159": "Cl161 2.06, Cl162 2.06, Cl163 2.07, Cl160 2.07, Ge11 2.93", "Cl160": "Si159 2.07"}, "loewdin_charges_e": {"Ge11": -0.1, "Sn15": 0.4, "Si159": 1.09, "Cl160": -0.21, "mean of all atoms": 0.03}, "gap_eV": {"r²SCAN+rVV10": 0.82, "HSE06-D3(BJ)": 1.13}, "dipole_e_Å": -0.3}, {"state": "intermediate 2", "is": "a minimum", "energy_eV": -1.8, "lengths_Å": {"Si159–Ge11": 2.37, "Cl160–Sn15": 2.37, "Si159–Cl160": 4.98}, "stiff_vibrations_per_cm": [2061, 2067], "bonded_neighbours_Å": {"Ge11": "Si159 2.37, Ge23 2.44, Ge27 2.44, Ge12 2.50", "Sn15": "Cl160 2.37, Ge31 2.60, Ge27 2.63, Ge16 2.67", "Si159": "Cl163 2.03, Cl162 2.05, Cl161 2.06, Ge11 2.37", "Cl160": "Sn15 2.37"}, "loewdin_charges_e": {"Ge11": -0.06, "Sn15": 0.55, "Si159": 0.94, "Cl160": -0.34, "mean of all atoms": 0.03}, "gap_eV": {"r²SCAN+rVV10": 1.77, "HSE06-D3(BJ)": 2.16}, "dipole_e_Å": -0.24}, {"state": "the path's end", "is": "a minimum", "energy_eV": -1.8, "lengths_Å": {"Si159–Ge11": 2.38, "Cl160–Sn15": 2.37, "Si159–Cl160": 4.61}, "stiff_vibrations_per_cm": [2059, 2066], "bonded_neighbours_Å": {"Ge11": "Si159 2.38, Ge23 2.43, Ge27 2.43, Ge12 2.51", "Sn15": "Cl160 2.37, Ge31 2.60, Ge27 2.63, Ge16 2.67", "Si159": "Cl162 2.04, Cl163 2.05, Cl161 2.06, Ge11 2.38", "Cl160": "Sn15 2.37"}, "loewdin_charges_e": {"Ge11": -0.07, "Sn15": 0.55, "Si159": 0.93, "Cl160": -0.34, "mean of all atoms": 0.03}, "gap_eV": {"r²SCAN+rVV10": 1.77, "HSE06-D3(BJ)": 2.16}, "dipole_e_Å": -0.23}]}, "structures": {"about": "Positions in Å of the reacting groups and the atoms that hold them, with the vacuum along +z. The slab is periodic in its plane, so two bonded atoms may be printed a cell apart. The minima and saddles are r²SCAN+rVV10's.", "the path's start": "Ge11 8.87 8.05 14.90; Ge12 11.35 8.02 15.25; Sn15 8.60 12.05 16.05; Ge16 11.30 12.03 15.45; Ge23 8.09 5.93 14.04; Ge27 8.07 10.20 14.14; Ge31 8.12 13.93 14.16; Si159 6.79 7.73 18.43; Cl160 6.06 9.47 17.71; Cl161 5.96 6.16 17.47; Cl162 8.80 7.69 18.09; Cl163 6.45 7.60 20.41", "the saddle": "Ge11 8.70 7.93 15.66; Ge12 11.22 7.98 15.37; Sn15 8.82 11.90 15.18; Ge16 11.49 11.99 15.35; Ge23 8.14 6.05 14.14; Ge27 8.06 9.69 14.07; Ge31 8.06 14.12 14.06; Si159 8.18 8.30 18.52; Cl160 9.32 10.00 18.16; Cl161 6.24 8.35 17.86; Cl162 9.20 6.51 18.53; Cl163 7.88 8.54 20.55", "the path's end": "Ge11 8.74 7.92 15.32; Ge12 11.24 7.98 15.36; Sn15 8.79 12.04 15.47; Ge16 11.45 12.01 15.39; Ge23 8.12 5.95 14.04; Ge27 8.06 9.92 14.09; Ge31 8.09 14.10 14.05; Si159 7.53 7.85 17.36; Cl160 8.14 12.41 17.72; Cl161 6.30 6.20 17.39; Cl162 8.72 7.78 19.02; Cl163 6.29 9.47 17.52"}, "notes_on_the_results": {"doubts": ["Another proposed path, which might be lower, came to nothing in DFT. It reacted in another way first."]}, "run_times": ["relaxations with the learned potential PET-MAD and D3(BJ) (158 atoms): 47 s on 8 vCPUs (AMD EPYC).", "r²SCAN+rVV10 relaxation in our DFT code, with the learned potential PET-MAD choosing the steps, 9 runs (158 to 163 atoms): 155 to 2,002 s each on 16 vCPUs (AMD EPYC, Intel Xeon).", "r²SCAN+rVV10 single point in our DFT code, with a search for lower electronic states, 12 runs (158 to 163 atoms): 281 to 1,895 s each on 16 vCPUs (AMD EPYC, AMD EPYC 9755, Intel Xeon, Intel Xeon 6975P-C).", "search for the step's paths with the learned potential PET-MAD and D3(BJ) (163 atoms): 3,175 s on 16 vCPUs (AMD EPYC).", "r²SCAN+rVV10 relaxation of a molecule in our DFT code, with the learned potential PET-MAD choosing the steps (5 atoms): 13 s on 8 vCPUs (AMD EPYC).", "r²SCAN+rVV10 single point of a molecule in our DFT code, with a search for lower electronic states (5 atoms): 20 s on 8 vCPUs (AMD EPYC).", "r²SCAN+rVV10 search for saddles and their ends in our DFT code, with the learned potential PET-MAD choosing the steps (163 atoms): 18,008 s on 16 vCPUs (AMD EPYC).", "rev-vdW-DF2 single point of a molecule in our DFT code, with a search for lower electronic states (5 atoms): 12 s on 8 vCPUs (AMD EPYC).", "RPBE single point of a molecule in our DFT code, with a search for lower electronic states (5 atoms): 16 s on 8 vCPUs (Intel Xeon).", "HSE06-D3(BJ) single point of a molecule in our DFT code, with a search for lower electronic states (5 atoms): 14 s on 8 vCPUs (AMD EPYC).", "rev-vdW-DF2 single point in our DFT code, with a search for lower electronic states (158 atoms): 180 s on 16 vCPUs (AMD EPYC).", "RPBE single point in our DFT code, with a search for lower electronic states (158 atoms): 274 s on 16 vCPUs (Intel Xeon).", "HSE06-D3(BJ) single point in our DFT code, with a search for lower electronic states (158 atoms): 39 s on one H100.", "rev-vdW-DF2 single points on 4 structures in our DFT code, with a search for lower electronic states (163 atoms): 887 s on 16 vCPUs (Intel Xeon).", "RPBE single points on 4 structures in our DFT code, with a search for lower electronic states (163 atoms): 806 s on 16 vCPUs (AMD EPYC).", "HSE06-D3(BJ) single points on 4 structures in our DFT code, with a search for lower electronic states (163 atoms): 169 s on one H100.", "r²SCAN+rVV10 force constants by finite differences in our DFT code, 5 runs (158 to 163 atoms): 2,785 to 9,859 s each on 16 vCPUs (AMD EPYC 9755, Intel Xeon).", "r²SCAN+rVV10 force constants by finite differences in our DFT code (5 atoms): 76 s on 8 vCPUs (AMD EPYC).", "single points of a molecule or a capped cluster in HSE06-D3(BJ), ωB97M-V, r²SCAN+rVV10, in a triple-zeta basis, in our DFT code, 2 runs (5 to 23 atoms): 7 to 56 s each on 8 vCPUs (AMD EPYC, Intel Xeon).", "single points of a molecule or a capped cluster in HSE06-D3(BJ), ωB97M-V, r²SCAN+rVV10, in a triple-zeta basis, in our DFT code, 4 runs (28 atoms): 40 to 90 s each on 16 vCPUs (AMD EPYC, Intel Xeon)."]}